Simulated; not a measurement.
{"formula": "Y2AcIn3Te6", "space_group": "C2/m", "property": "Bader charges", "method": {"name": "r²SCAN+rVV10, with Bader's analysis of the density", "program": "our DFT code", "known_error": "In our tests on over 100 crystals, our DFT code's and VASP's mean charges of an element differed by 0.01 e in the median, and by about 0.3 e at most, in perchlorates, where our DFT code's match a calculation with all the electrons."}, "notes": ["A Bader charge is not an oxidation state: in a salt it's usually smaller, and in an alloy it also counts how the atoms share the space.", "Our own script averages the atoms' charges, and gives any maximum of the density on a bond between two like atoms of a non-metal or metalloid to those atoms.", "The values leave out spin–orbit coupling."], "caution": "The crystal's structure or ground state is in some doubt; see the notes after the results.", "values": {"mean_charges_e": {"Y": 1.83, "In": 0.55, "Ac": 1.87, "Te": -1.2}, "mean_basin_volumes_Å3": {"Y": 16.9, "In": 30.4, "Ac": 27.1, "Te": 45.0}}, "structure": {"cell": {"a": 7.82, "b": 13.492, "c": 8.409, "beta": 107.95}, "sites": [["Y", "4g", 0, 0.1673, 0], ["In", "2c", 0, 0, 0.5], ["In", "4h", 0, 0.3384, 0.5], ["Ac", "2b", 0, 0.5, 0], ["Te", "4i", 0.2205, 0, 0.2216], ["Te", "8j", 0.2472, 0.1765, 0.7714]], "relaxed_in": "r²SCAN+rVV10", "starting_structure": "a calculated one from the Alexandria database"}, "ground_state": {"method": "r²SCAN+rVV10", "program": "our DFT code", "energy_above_hull_meV_per_atom": 58, "magnetic_order": "none"}, "notes_on_the_results": {"notes": ["The remaining notes are on the crystal's structure and ground state.", "In r²SCAN+rVV10, a gap as narrow as this crystal's is often half the real one, or less."]}, "run_times": {"this_property": ["Our DFT code, r²SCAN+rVV10 single point with Bader charges (12 atoms, 100 k-points): 24 s on 16 vCPUs (Intel Xeon)."]}}